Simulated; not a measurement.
{"formula": "FeTiO3", "space_group": "P1", "property": "the gap in a hybrid made for molecules, with unscreened exchange at long range", "method": {"name": "a long-range corrected hybrid, starting from the crystal as relaxed in r²SCAN+U (U = 2.5 eV on Fe and 1.4 eV on Ti)", "program": "dft", "settings": {"hybrid": "LC-wPBE"}, "run_in": "LC-ωPBE", "as_run": ["The DFT code calculated the crystal as relaxed in r²SCAN+U, with no atom moved and in its magnetic order, in LC-ωPBE, which has no exact exchange at short range and 100% at long range, on PBE."], "in_general": "CAM-B3LYP (Yanai et al., 2004) and LC-ωPBE (Vydrov and Scuseria, 2006) lack a crystal's screening. Spin–orbit coupling and zero-point motion are left out. Allowing for those, in our tests CAM-B3LYP's gaps were 1 to 3 eV too wide in semiconductors and main-group oxides, and LC-ωPBE's 4 to 5, reaching 5 and 7 with partly filled d shells. CAM-B3LYP was within about 1 eV in alkali halides and alkaline-earth fluorides. The DFT code gives the levels and the moments. Our own scripts find the band edges, taking levels between the k-mesh's points from a like hybrid of shorter range."}, "notes": ["The DFT code calculated the crystal as relaxed in r²SCAN+U, with no atom moved and in its magnetic order, in LC-ωPBE, which has no exact exchange at short range and 100% at long range, on PBE."], "structure": {"cell": {"a": 5.078, "b": 5.108, "c": 5.515, "alpha": 116.76, "beta": 90.01, "gamma": 119.75}, "sites": [["Fe", "1a", 0, 0, 0], ["Fe", "1a", 0.2949, 0.5789, 0.8706], ["Ti", "1a", 0.501, 0.9979, 0.497], ["Ti", "1a", 0.7912, 0.5811, 0.374], ["O", "1a", 0.0818, 0.7764, 0.1919], ["O", "1a", 0.2027, 0.8017, 0.6663], ["O", "1a", 0.426, 0.5145, 0.2059], ["O", "1a", 0.585, 0.4562, 0.6677], ["O", "1a", 0.6946, 0.1242, 0.2058], ["O", "1a", 0.8633, 0.0686, 0.6753]], "relaxed_in": "r²SCAN+U (U = 2.5 eV on Fe and 1.4 eV on Ti)", "starting_structure": "a measured one from the Crystallography Open Database"}, "values": {"band_gap_by_LC-ωPBE_in_eV": 8.24}, "notes_on_the_results": {"notes": ["Band gap (LC-ωPBE): 8.24 eV, indirect. The least direct gap is 8.31 eV. That is in the zone of the magnetic cell, which is twice as large as the crystal's primitive cell and folds its bands. r²SCAN+U's own gap is 1.99 eV, and its least direct gap is 2.05 eV.", "Moments in LC-ωPBE: Fe1 3.42 (3.42 before), Fe2 3.41 (3.41 before) μB, with a net moment of 0.00 μB per formula unit."]}, "run_times": {"this_calculation": ["LC-ωPBE single point (20 atoms, 32 k-points, spin-polarised): 13 min on 16 vCPUs (AMD EPYC).", "The DFT code, double-range-separated hybrid single point with band energies (20 atoms, 32 k-points, bands at 1 k-point, spin-polarised): 5.7 min on 16 vCPUs (AMD EPYC).", "Together these used 4.9 vCPU-hours."]}}